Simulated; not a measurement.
{"formula": "PtGe2Te2S2", "space_group": "C2/m", "property": "Bader charges", "method": {"name": "r²SCAN+rVV10, with Bader's analysis of the density", "program": "our DFT code", "known_error": "In our tests on over 100 crystals, our DFT code's and VASP's mean charges of an element differed by 0.01 e in the median, and by about 0.3 e at most, in perchlorates, where our DFT code's match a calculation with all the electrons."}, "notes": ["A Bader charge is not an oxidation state: in a salt it's usually smaller, and in an alloy it also counts how the atoms share the space.", "Our own script averages the atoms' charges, and gives any maximum of the density on a bond between two like atoms of a non-metal or metalloid to those atoms.", "The values leave out spin–orbit coupling.", "The remaining notes are on the crystal's structure and ground state.", "Without spin–orbit coupling, a narrow gap in r²SCAN+rVV10 of a compound of Sb, Te, Hg or Tl can be too wide as well as too narrow."], "structure": {"cell": {"a": 11.45, "b": 3.726, "c": 8.765, "beta": 117.66}, "sites": [["Pt", "2a", 0, 0, 0], ["Ge", "4i", 0.2424, 0, 0.1969], ["Te", "4i", 0.4772, 0, 0.1997], ["S", "4i", 0.1907, 0, 0.6221]], "relaxed_in": "r²SCAN+rVV10", "starting_structure": "a calculated one from the Alexandria database"}, "values": {"mean_charges_e": {"Pt": -0.57, "Ge": 0.83, "Te": 0.22, "S": -0.77}, "mean_basin_volumes_Å3": {"Pt": 20.6, "Ge": 16.7, "Te": 28.8, "S": 27.0}}, "ground_state": {"method": "r²SCAN+rVV10", "program": "our DFT code", "energy_above_hull_meV_per_atom": 98, "magnetic_order": "none"}, "run_times": {"this_property": ["Our DFT code, r²SCAN+rVV10 single point with Bader charges (7 atoms, 240 k-points): 24 s on 4 vCPUs (AMD EPYC)."]}}